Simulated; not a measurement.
{"material": "a (001) superlattice of rutile TiO₂ and SnO₂, with 5 and 1 planes of cations in turn, stress-free", "wanted": "its energy against competing phases", "series": ["a (001) superlattice of rutile TiO₂ and SnO₂, stress-free: the number of planes of each changes", "a (001) superlattice of rutile TiO₂ and another oxide, with 5 and 1 planes of cations in turn, stress-free: that oxide changes", "a (hkl) superlattice of rutile TiO₂ and SnO₂, with 5 and 1 planes of cations in turn, stress-free: the layers' plane changes"], "method": "Plane-wave PAW DFT in VASP 6.6.1 (a patched build, r10), at 0 K and without spin, in a neutral periodic cell, Ti₁₀Sn₂O₂₄. It has a cutoff of 600 eV, mostly the GW potentials, a correction for Pulay stress, and 8 k-points, moved a quarter of a step off Γ. The learned potential PET-MAD searched for distortions from 34 shaken starts, and PBEsol relaxed its lowest 2 minima and went on from the lowest. Each functional relaxed the atoms and the lattice itself, and went on downhill wherever a vibration at Γ was unstable, alone or with a strain, whose stiffness was taken from the learned potential. So only distortions with this cell's period were tried. Each other phase has its own search and relaxations, in a cell and on a k-mesh of its own. HSE06's energies are for the r²SCAN+rVV10 structures, as PBEsol's on a fine k-mesh plus the hybrid's change from it on a coarse one.", "definitions": "A formula unit is that of the undoped host, TiO₂, with its share of any added or missing atoms. Energies have no zero-point or thermal part, and no surfaces. A cell's framework is the bonds of the cations on Ti's sites, up to 1.3 times each one's mean length. The cell counts as its phase while it keeps most of the ideal framework's bonds, gains few others, and keeps roughly its shape, so it may be tilted, distorted, or rebuilt around a dopant. Coordinations are Hoppe's effective ones. Other compounds of these elements, which weren't tried, may lie lower.", "known_errors": ["Against measurements, where the first method is judged by marks that were set beforehand.", "The enthalpy from undoped rutile to anatase, brookite and α-PbO₂-type TiO₂, in r²SCAN+rVV10, PBEsol, the LDA and HSE06: 3 changes are off by 169%, 287%, 240% and 305% of their mean size (mark 50%); the sign is right in 0, 0, 0 and 0 of 3 (mark 100%). That misses.", "No superlattice has a check against measurements.", "No energy of splitting has a check against measurements.", "In four cases, finer k-meshes moved these energies by up to 1.5 meV per formula unit (6% of that difference), and HSE06's by up to 4 meV (1% of that one).", "The learned potential slightly favours polar forms. Of the first 135 cells that were searched again from another seed, two ended lower, by 1 and 4 meV per formula unit. "], "a_formula_unit_could_split_into": {"rutile TiO₂": 0.833, "rutile SnO₂": 0.167}, "its energy over the compounds into which it could split, in meV per formula unit": {"r²SCAN+rVV10": 47.0, "PBEsol": 48.9, "LDA": 53.0, "HSE06": 46.9, "methods_agree_on_the_sign": "yes"}, "each_phase_in_r²SCAN+rVV10": {"rutile": {"space_group": "Cmcm", "a_b_c_A": [4.615, 4.615, 2.995], "volume_per_formula_unit_A3": 31.9, "mean_bond_A_and_coordination": {"Ti": [1.956, 5.9], "Sn": [2.048, 6.0]}, "framework's_bonds": {"ideal": 72, "lost": 0, "new": 0}, "largest_shift_from_an_ideal_site_A": 0.1, "HSE06_gap_eV": 3.52}, "rutile TiO₂": {"space_group": "P4_2/mnm", "a_b_c_A": [4.584, 4.584, 2.951], "volume_per_formula_unit_A3": 31.0, "mean_bond_A_and_coordination": {"Ti": [1.954, 6.0]}, "framework's_bonds": {"ideal": 48, "lost": 0, "new": 0}, "largest_shift_from_an_ideal_site_A": 0.0, "HSE06_gap_eV": 3.4}, "rutile SnO₂": {"space_group": "P4_2/mnm", "a_b_c_A": [4.747, 4.747, 3.201], "volume_per_formula_unit_A3": 36.07, "mean_bond_A_and_coordination": {"Sn": [2.061, 6.0]}, "framework's_bonds": {"ideal": 48, "lost": 0, "new": 0}, "largest_shift_from_an_ideal_site_A": 0.01, "HSE06_gap_eV": 2.91}}, "run_times": ["a search with the learned potential PET-MAD, 3 runs (24 to 36 atoms): 56 to 211 s each on 16 vCPUs (AMD EPYC).", "PBEsol relaxation in VASP, 3 runs (36 atoms): 221 to 698 s each on 32 vCPUs (AMD EPYC).", "PBEsol forces on displaced atoms in VASP, 2 runs (36 atoms): 2,030 to 2,088 s each on 32 vCPUs (AMD EPYC).", "r²SCAN+rVV10 relaxation in VASP (36 atoms): 892 s on 32 vCPUs (AMD EPYC).", "PBEsol permittivity and Born charges by perturbation theory in VASP, 2 runs (36 atoms): 1,486 to 1,489 s each on 32 vCPUs (AMD EPYC, Intel Xeon).", "r²SCAN+rVV10 forces on displaced atoms in VASP, 3 runs (36 atoms): 793 to 1,547 s each on 32 vCPUs (AMD EPYC, Intel Xeon).", "r²SCAN+rVV10 relaxation under constant forces in VASP, 3 runs (36 atoms): 644 to 1,711 s each on 32 vCPUs (AMD EPYC).", "r²SCAN+rVV10 levels on a fine mesh in VASP (36 atoms): 557 s on 32 vCPUs (AMD EPYC).", "PBEsol relaxation under constant forces in VASP (36 atoms): 700 s on 32 vCPUs (AMD EPYC).", "PBEsol levels on a fine mesh in VASP, 2 runs (36 atoms): 297 to 487 s each on 32 vCPUs (AMD EPYC, Intel Xeon).", "LDA relaxation in VASP (36 atoms): 536 s on 32 vCPUs (AMD EPYC).", "LDA forces on displaced atoms in VASP, 2 runs (36 atoms): 385 to 938 s each on 32 vCPUs (AMD EPYC, Intel Xeon).", "LDA permittivity and Born charges by perturbation theory in VASP (36 atoms): 1,272 s on 32 vCPUs (Intel Xeon).", "LDA relaxation under constant forces in VASP (36 atoms): 560 s on 32 vCPUs (Intel Xeon).", "LDA levels on a fine mesh in VASP (36 atoms): 502 s on 32 vCPUs (AMD EPYC).", "HSE06 single point in VASP, 3 runs (24 to 36 atoms): 648 to 1,724 s each on 32 vCPUs (AMD EPYC, Intel Xeon).", "dielectric-dependent hybrid single point in VASP (36 atoms): 1,568 s on 32 vCPUs (AMD EPYC).", "PBEsol relaxation in VASP, 6 runs (24 atoms): 154 to 585 s each on 16 vCPUs (AMD EPYC, Intel Xeon).", "PBEsol forces on displaced atoms in VASP, 9 runs (24 atoms): 512 to 931 s each on 16 vCPUs (AMD EPYC, Intel Xeon).", "r²SCAN+rVV10 relaxation in VASP, 3 runs (24 atoms): 811 to 1,492 s each on 16 vCPUs (AMD EPYC).", "PBEsol permittivity and Born charges by perturbation theory in VASP, 2 runs (24 atoms): 1,226 to 1,533 s each on 16 vCPUs (AMD EPYC).", "r²SCAN+rVV10 forces on displaced atoms in VASP, 4 runs (24 atoms): 730 to 854 s each on 16 vCPUs (Intel Xeon).", "LDA relaxation in VASP, 2 runs (24 atoms): 320 to 877 s each on 16 vCPUs (AMD EPYC).", "LDA forces on displaced atoms in VASP, 2 runs (24 atoms): 286 to 532 s each on 16 vCPUs (AMD EPYC, Intel Xeon).", "PBEsol levels on a fine mesh in VASP, 2 runs (24 atoms): 229 to 295 s each on 16 vCPUs (AMD EPYC, Intel Xeon)."]}